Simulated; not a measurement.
{"step": "Cu(P(CH3)3)(acac)* → Cu(P(CH3)3)* + acac*", "abbreviations": {"acac": "acetylacetonate, C5H7O2"}, "face": "Cu(111)", "about": "Part of a network of reactions for the thermal atomic layer deposition of Cu on itself. The slab was cut from the crystal at rev-vdW-DF2's lattice (a = 3.608 Å), and is 6.2 Å thick, with its lowest 50% of atoms held. In rev-vdW-DF2's tests of this slab with Cl, CO and an adatom, a finer k-mesh than the energies' moved an energy of adsorption by up to 0.02 eV (1.4%), a wider cell (where the site was the same) by 0.03 eV (2.2%), and more held layers by 0.04 eV (3.0%), where the percentages are of those energies' mean size.", "method": "Plane-wave PAW DFT in our DFT code. rev-vdW-DF2 made the structures and vibrations, from starts that learned potentials proposed, and r²SCAN+rVV10, optB88-vdW and RPBE are single points on those structures. optB88-vdW is close kin to rev-vdW-DF2, so their agreement shows little, and RPBE has no dispersion, so it binds large fragments too weakly. A star marks what is adsorbed. Each fragment is alone in its cell on a clean face, where a film that grows is crowded and rough. Energies are electronic, with no zero-point energy unless they say so. The slab is Cu100, with its lowest 50 atoms held, in a cell of 1.41 nm² by 25 Å, with a dipole correction. Its k-mesh is 2×2 shifted for structures and 3×3 shifted for energies, which are extrapolated from a Gaussian smearing of 0.2 eV. Each energy had a search for lower electronic states. rev-vdW-DF2's also tested for a magnet, and the other methods have spin only where it found one. Wavenumbers are with the slab held still, so by the reduced mass the stretch of a bond to one of its atoms is too low, by up to about half where that atom is much the lighter. Reactants and products are each at their lowest found, and apart, from runs that aren't among those timed here. For a metal complex that any cycle doses, a whole silane, H2, O2, O3 and N2O, that is only among the forms in which it lands from the gas. Free molecules and solids were relaxed in rev-vdW-DF2 too, in cells and meshes of their own, and each method has one cutoff for them and the slab. Atoms count as bonded within 1.22 times the sum of their covalent radii plus 0.1 Å, and hollows of different stacking aren't told apart.", "search": "The learned potential PET-MAD began 32 scans, and refined the lowest, which it also tried at 24 other places. Another learned potential climbed from 32 copies of the lowest tops. DFT tried 3 of the lowest paths, and a lower one may exist. Moves between sites and conformers are taken to be faster than the step. One calculator jumped between all these structures, which is the likely cause of any warning on its trajectory's energy.", "known_errors": ["Against 15 barriers of small molecules on Ru, Rh, Ir and NiAl, derived from measurements (three are those of functionals that match molecular beams, one of them RPBE), the mean absolute error was 0.41 eV (46% of the mean size) in rev-vdW-DF2, 0.50 (55%) in r²SCAN+rVV10, 0.35 (39%) in optB88-vdW and 0.16 (18%) in RPBE. On average rev-vdW-DF2 put the 7 from the gas 0.56 eV (77%) too low, the 5 splittings on the surface 0.29 eV (31%) too low and the 3 recombinations 0.28 eV (22%) too high. In rev-vdW-DF2, 29 differences between them of over 0.2 eV (0.87 on average) were 58% off, and 86% had the right sign. So rev-vdW-DF2 missed our pass mark (0.2 eV and 25%, with differences under 50% off and 85% right in sign). RPBE met it. Trends between faces are barely tested. No measured case had a halogen, a precursor or a large ligand, or was on Mo or a silicide.", "In all 26 whole reactions that were checked against tabulated enthalpies (of metal halides, carbonyls and RuO₄), all four methods put the way from the gaseous precursor to the film too far uphill, by a mean 1.6 to 1.9 eV a molecule (47% to 57% of the mean size). Their spread doesn't show this error, and how it's shared among the steps is unknown.", "A random 162 steps were searched again on PET-MAD alone, about three times as hard and from another seed. In rev-vdW-DF2 its top was over 0.1 eV lower (about 14% of a typical barrier) in 24, and that much higher in 11. Only 10 of the lower ones were converged saddles that lead to the products, and those were at most 0.5 eV lower.", "As a test of the program alone, VASP made r²SCAN+rVV10 single points on the same structures for 1099 steps of smaller fragments without spin. Its barriers differed from our DFT code's by a mean 0.004 eV (0.6% of their mean size), and by at most 0.03."], "outcome": "The top is a saddle that was converged on DFT's forces, with a negative curvature along its mode. DFT relaxations from its two sides gave the structures before and after it. Those could stop at 0.05 eV/Å, so either may be a shelf and no true minimum.", "top_above_the_reactants_eV": {"rev-vdW-DF2": 0.37, "r²SCAN+rVV10": 0.33, "optB88-vdW": 0.37, "RPBE": 0.37, "range": "0.04 eV, 11% of their mean size (0.04 eV without RPBE)"}, "top_above_the_free_molecule_eV": {"rev-vdW-DF2": -1.43, "r²SCAN+rVV10": -2.01, "optB88-vdW": -1.64, "RPBE": 0.63, "range": "2.64 eV, 185% of their mean size (0.58 eV without RPBE)", "signs": "differ, but only by RPBE's"}, "reaction_energy_eV": {"rev-vdW-DF2": 0.33, "r²SCAN+rVV10": 0.28, "optB88-vdW": 0.36, "RPBE": 0.06, "range": "0.30 eV, 117% of their mean size (0.08 eV without RPBE)", "signs": "agree"}, "rates": {"about": "By transition-state theory, at kT/h over the highest in free energy of the top and the two sides, with no tunnelling, diffusion or count of equivalent paths. Where two fragments meet, a constant is per site, and is to be multiplied by both coverages. The adsorbate's atoms vibrate harmonically on a rigid slab, with imaginary modes and those under 50 cm⁻¹ raised to that, which understates the entropy of what is loosely bound.", "°C": [200, 300, 400], "forward": {"rev-vdW-DF2_zero_point_change_to_the_top_eV": -0.02, "rev-vdW-DF2_prefactor_over_the_top_at_300_°C_per_s": "6.3e+12", "log10_rate_constant_per_s": {"rev-vdW-DF2": [9.1, 9.7, 10.2], "r²SCAN+rVV10": [9.5, 10.1, 10.5], "optB88-vdW": [9.0, 9.7, 10.2], "RPBE": [9.0, 9.7, 10.2], "range": [0.5, 0.4, 0.3], "range_without_RPBE": [0.5, 0.4, 0.3]}}, "backward": {"rev-vdW-DF2_zero_point_change_to_the_top_eV": -0.03, "rev-vdW-DF2_prefactor_over_the_top_at_300_°C_per_s": "2.3e+12", "log10_rate_constant_per_s": {"rev-vdW-DF2": [12.3, 12.3, 12.3], "r²SCAN+rVV10": [12.1, 12.2, 12.2], "optB88-vdW": [12.6, 12.6, 12.6], "RPBE": [9.3, 9.9, 10.2], "range": [3.3, 2.7, 2.4], "range_without_RPBE": [0.5, 0.4, 0.4]}}, "from_the_gas": {"about": "Of an ideal gas that is trapped at every collision, and then either leaves or takes this step, on 15 sites a nm².", "collisions_per_site_and_s_at_10_Pa": [5200.0, 4700.0, 4400.0], "log10_chance_per_collision": {"rev-vdW-DF2": [0.0, 0.0, 0.0], "r²SCAN+rVV10": [0.0, 0.0, 0.0], "optB88-vdW": [0.0, 0.0, 0.0], "RPBE": [-12.4, -11.1, -10.2], "range": [12.4, 11.1, 10.2], "range_without_RPBE": [0.0, 0.0, 0.0]}}}, "in_rev-vdW-DF2": {"apart": {"Cu(P(CH3)3)(acac)*": "Cu to 3 Cu; C to 1 Cu", "Cu(P(CH3)3)*": "Cu to 3 Cu", "acac*": "O to 2 Cu (×2)"}, "along_the_path": {"before": {"eV_against_the_top_on_the_structures_mesh": -0.36, "parting_Cu1–O15_Å": 2.05, "bonded": "Cu to 3 Cu; C to 1 Cu"}, "top": {"eV_against_the_top_on_the_structures_mesh": 0.0, "parting_Cu1–O15_Å": 2.34, "bonded": "Cu to 3 Cu; O to 1 Cu (×2); C to 1 Cu"}, "after": {"eV_against_the_top_on_the_structures_mesh": -0.07, "parting_Cu1–O15_Å": 3.38, "bonded": "Cu to 3 Cu; O to 1 Cu (×2); C to 1 Cu"}}, "at_the_top": {"bonds_to_the_slab_Å": {"Cu1–Cu(s)": [2.39, 2.39, 2.74], "O7–Cu(s)": [2.07], "C8–Cu(s)": [2.38], "O15–Cu(s)": [2.14]}, "own_bonds_Å": {"C2–C6": 1.51, "C6–O7": 1.27, "C6–C8": 1.44, "C8–C10": 1.43, "C10–C11": 1.51, "C10–O15": 1.28, "Cu1–P20": 2.2, "C16–P20": 1.83, "P20–C21": 1.83, "P20–C25": 1.83}, "bader_charge_e": -0.24, "bader_charges_e": {"Cu1": 0.24, "C2": -0.01, "C6": 0.8, "O7": -1.15, "C8": -0.15, "C10": 0.79, "C11": -0.0, "O15": -1.17, "C16": -0.54, "P20": 1.59, "C21": -0.53, "C25": -0.56}, "work_function_eV": {"clean": 5.04, "with_it": 3.58}, "d_band_centre_of_the_bonded_atoms_when_clean_eV": -2.45, "largest_move_of_a_slab_atom_Å": 0.17, "wavenumbers_cm-1": "44i 32 41 43 48 49 65 81 89 102 106 107 114 138 153 158 168 190 193 211 214 222 228 240 248 341 359 380 486 506 579 617 649 716 719 774 824 829 830 894 896 935 936 943 969 986 993 996 1169 1202 1267 1270 1289 1329 1332 1350 1391 1397 1404 1405 1408 1411 1413 1417 1424 1426 1451 1488 2923 2924 2924 2936 2940 2985 2985 3002 3015 3020 3021 3028 3029 3030 3035 3072", "structure_Å": "Cu1 0.00 0.00 1.89; C2 3.63 4.45 3.19; H3 3.72 4.12 4.24; H4 4.58 4.23 2.69; H5 3.44 5.54 3.19; C6 2.50 3.67 2.55; O7 2.76 2.49 2.15; C8 1.20 4.28 2.51; H9 1.15 5.30 2.91; C10 -0.01 3.52 2.61; C11 -1.20 4.17 3.27; H12 -1.13 5.26 3.29; H13 -2.13 3.86 2.76; H14 -1.27 3.80 4.31; O15 -0.13 2.31 2.24; C16 0.73 -2.49 4.11; H17 1.31 -2.79 4.99; H18 1.04 -3.10 3.24; H19 -0.34 -2.67 4.28; P20 1.01 -0.73 3.71; C21 0.59 0.15 5.26; H22 0.82 1.22 5.13; H23 1.17 -0.24 6.11; H24 -0.48 0.05 5.47; C25 2.82 -0.58 3.62; H26 3.09 0.46 3.39; H27 3.29 -0.90 4.56; H28 3.20 -1.22 2.80; Cu(s) 1.32 0.07 -0.10; Cu(s) -0.01 -2.06 0.08; Cu(s) -1.36 0.08 -0.08; Cu(s) 2.59 2.27 0.11; Cu(s) 1.26 4.58 0.15; Cu(s) -0.04 2.22 0.10"}}, "notes": ["Whatever has over nine atoms other than H is in a wider cell than the rest. Each energy is taken against its own cell's clean slab.", "In RPBE the reactant lies above the free molecule at this structure, so that method's rates here mean little."], "run_times": ["a search for a fragment's poses with the learned potential PET-MAD (128 atoms): 1,781 s on 16 vCPUs (AMD EPYC).", "a search for a step's saddles with the learned potential PET-MAD (128 atoms): 2,753 s on 16 vCPUs (AMD EPYC).", "rev-vdW-DF2 search for a saddle and its ends in our DFT code, with the learned potential PET-MAD choosing the steps, 2 runs (128 atoms): 534 to 2,715 s each on 16 vCPUs (AMD EPYC, Intel Xeon).", "rev-vdW-DF2 relaxation of a slab in our DFT code (100 atoms): 52 s on 16 vCPUs (AMD EPYC).", "rev-vdW-DF2 single point on a slab in our DFT code, with a search for lower electronic states, 2 runs (100 atoms): 39 to 812 s each on 16 vCPUs (AMD EPYC, Intel Xeon).", "r²SCAN+rVV10 single point on a slab in our DFT code, with a search for lower electronic states, 2 runs (100 to 128 atoms): 264 to 405 s each on 16 vCPUs (AMD EPYC).", "optB88-vdW single point on a slab in our DFT code, with a search for lower electronic states, 2 runs (100 to 128 atoms): 133 to 194 s each on 16 vCPUs (AMD EPYC, Intel Xeon).", "RPBE single point on a slab in our DFT code, with a search for lower electronic states, 2 runs (100 to 128 atoms): 118 to 159 s each on 16 vCPUs (Intel Xeon).", "searches for saddles and their ends with a learned potential, and not DFT (128 atoms): 29 s on one shared H100.", "a run of our DFT code that needed more memory (128 atoms): 943 s on 16 vCPUs (Intel Xeon).", "rev-vdW-DF2 single point on a slab in our DFT code, with a search for lower electronic states (128 atoms): 451 s on 32 vCPUs (Intel Xeon).", "rev-vdW-DF2 force constants of an adsorbate by finite differences in our DFT code, 5 runs (128 atoms): 1,736 to 2,217 s each on 16 vCPUs (AMD EPYC, Intel Xeon)."]}